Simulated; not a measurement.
{"material": "amorphous P₀.₆Ti₀.₄O₂.₃ on 4H-SiC", "family": "amorphous insulators on GaN and silicon carbide", "design": {"channel": "4H-SiC", "host": "P", "guest": "Ti", "share": 0.4, "nitrogen": 0}, "what": "one cell of amorphous P₀.₆Ti₀.₄O₂.₃", "formula": "Ti13O76P20", "method": "Quenched from the melt with the learned potential PET-MAD, which also gave the vibrations, and relaxed with its cell in r²SCAN (our DFT code). The gap with vibrations is from one snapshot, so its difference from the gap at rest is noisy. A gap is at Γ. It passes over one filled level for every 20 anions, and up to as many empty ones that are spread over fewer than ten atoms. The optical permittivity is from r²SCAN in VASP.", "check_against_measurements": {"summary": "Barriers for holes were compared with 18 photoemission values from three groups, mostly of simple oxides on GaN. A change of insulator within one group's values was 0.63 eV off, against 1.03 eV for predicting no change, but among the metal oxides alone it was hardly better than predicting no change. Barriers for electrons failed the same check (1.6 eV off, no better than no change), and oxynitrides, the interface's own dipole and the other properties are unchecked.", "properties": {"barrier for holes": {"bar": "missed, with an error in a change of 0.63 eV, where 0.5 was allowed and predicting no change gives 1.03", "least_change_taken_as_resolved": "0.65 eV"}}, "failed": {"barrier for electrons": "an error in a change of 1.63 eV, against a bar of 0.50 and 1.60 for predicting no change"}}, "caveats": ["The hybrid's gaps of these glasses can miss those of real films by about 2 eV either way. Silica's is 9.9 eV against a measured 8.9 (Afanas'ev and Stesmans, 2000), and MgO's barriers on GaN are 2.3 eV for holes and 0.1 for electrons, against a measured 1.2 and 2.8 (Supardan and colleagues, 2019)."], "caution": "Some of these results are doubtful; see the notes after them.", "quench_ps": 14.7, "partly_crystallised": false, "density_g_cm3": 2.255, "optical_permittivity_zz": 2.569, "gap_ev": {"r2scan": 2.982, "hse06": 4.239, "dielectric_dependent_pbe0": 6.422, "dielectric_dependent_pbe0_with_vibrations": 6.516}, "cations": {"P": {"anions_around": 4.0, "median_bond_angstrom": 1.538}, "Ti": {"anions_around": 5.231, "median_bond_angstrom": 1.931}}, "largest_force_left_ev_angstrom": 0.06, "structure_from_learned_potential": {"lattice_angstrom": [[12.235, 0.0, 0.0], [0.0, 12.235, 0.0], [0.0, 0.0, 12.235]], "sites_fractional": [["P", 0.3217, 0.0557, 0.8732], ["O", 0.6383, 0.3917, 0.7062], ["O", 0.4462, 0.2976, 0.6781], ["P", 0.2411, 0.4138, 0.5246], ["O", 0.5176, 0.9952, 0.1315], ["O", 0.361, 0.1373, 0.1203], ["O", 0.4799, 0.7347, 0.842], ["O", 0.4927, 0.5405, 0.792], ["O", 0.272, 0.7424, 0.8771], ["O", 0.523, 0.5985, 0.9854], ["O", 0.688, 0.8329, 0.7093], ["O", 0.3202, 0.9407, 0.1359], ["O", 0.3207, 0.7776, 0.6632], ["O", 0.3856, 0.8921, 0.4732], ["O", 0.2851, 0.9516, 0.817], ["P", 0.9656, 0.8241, 0.3138], ["O", 0.2193, 0.2675, 0.7213], ["O", 0.9451, 0.375, 0.372], ["P", 0.964, 0.2999, 0.6828], ["Ti", 0.8785, 0.1908, 0.062], ["O", 0.3046, 0.8099, 0.3023], ["P", 0.9321, 0.7068, 0.5127], ["P", 0.4099, 0.8088, 0.3742], ["O", 0.5521, 0.7771, 0.0812], ["O", 0.5078, 0.926, 0.7607], ["O", 0.8835, 0.9094, 0.26], ["O", 0.574, 0.3574, 0.9219], ["O", 0.6414, 0.8642, 0.906], ["Ti", 0.6177, 0.907, 0.0477], ["Ti", 0.1941, 0.4109, 0.7867], ["O", 0.4003, 0.6868, 0.4295], ["O", 0.887, 0.2733, 0.1992], ["O", 0.934, 0.4258, 0.0258], ["P", 0.8697, 0.9299, 0.1336], ["P", 0.8559, 0.5114, 0.0795], ["O", 0.1386, 0.3833, 0.923], ["Ti", 0.0345, 0.716, 0.0842], ["O", 0.2546, 0.0117, 0.3734], ["O", 0.0777, 0.7174, 0.9361], ["O", 0.0852, 0.2188, 0.3875], ["Ti", 0.3717, 0.8232, 0.7857], ["P", 0.4991, 0.6618, 0.0983], ["O", 0.3722, 0.6848, 0.0944], ["O", 0.7726, 0.3869, 0.8569], ["P", 0.6893, 0.314, 0.9204], ["P", 0.4026, 0.0221, 0.095], ["Ti", 0.0743, 0.3572, 0.046], ["O", 0.8402, 0.7202, 0.5928], ["O", 0.2293, 0.1066, 0.9407], ["P", 0.2895, 0.9812, 0.4893], ["O", 0.7443, 0.2766, 0.0247], ["O", 0.6627, 0.6449, 0.8369], ["Ti", 0.1948, 0.9363, 0.2461], ["Ti", 0.3311, 0.2106, 0.6544], ["P", 0.2924, 0.6172, 0.4231], ["O", 0.752, 0.8941, 0.1112], ["Ti", 0.1727, 0.7782, 0.6037], ["O", 0.1195, 0.7473, 0.7421], ["O", 0.742, 0.5107, 0.046], ["O", 0.981, 0.7275, 0.2406], ["O", 0.2099, 0.6675, 0.4996], ["O", 0.8375, 0.1077, 0.9235], ["O", 0.8769, 0.0549, 0.1273], ["O", 0.0532, 0.3986, 0.2018], ["O", 0.143, 0.6151, 0.1155], ["O", 0.5335, 0.5998, 0.1933], ["O", 0.9162, 0.6219, 0.0697], ["O", 0.4109, 0.0151, 0.9633], ["O", 0.221, 0.466, 0.6331], ["O", 0.969, 0.1881, 0.7232], ["O", 0.5158, 0.8276, 0.3254], ["Ti", 0.7172, 0.6727, 0.6812], ["O", 0.6502, 0.0549, 0.9851], ["O", 0.9596, 0.6007, 0.4652], ["O", 0.3764, 0.1316, 0.7944], ["O", 0.2532, 0.6044, 0.3067], ["O", 0.9518, 0.8666, 0.0689], ["O", 0.1423, 0.0563, 0.1824], ["O", 0.0319, 0.3904, 0.7319], ["O", 0.3308, 0.0752, 0.5578], ["O", 0.677, 0.2055, 0.8461], ["O", 0.6162, 0.6415, 0.603], ["O", 0.1978, 0.9201, 0.5494], ["O", 0.7969, 0.5317, 0.7099], ["O", 0.3409, 0.4006, 0.8324], ["O", 0.3197, 0.4976, 0.4605], ["O", 0.1583, 0.8123, 0.1514], ["P", 0.627, 0.9036, 0.7862], ["P", 0.7553, 0.4188, 0.7279], ["O", 0.8361, 0.3368, 0.6717], ["O", 0.2929, 0.3031, 0.5201], ["O", 0.9872, 0.3033, 0.5513], ["O", 0.0192, 0.2124, 0.0311], ["P", 0.1622, 0.6895, 0.8466], ["O", 0.1742, 0.5687, 0.8246], ["P", 0.5439, 0.63, 0.8617], ["P", 0.7195, 0.0919, 0.8899], ["Ti", 0.4806, 0.3891, 0.7914], ["P", 0.939, 0.379, 0.2437], ["O", 0.6969, 0.0182, 0.7879], ["O", 0.1313, 0.4129, 0.4541], ["O", 0.8984, 0.7963, 0.4161], ["O", 0.2018, 0.2913, 0.1094], ["P", 0.0424, 0.3163, 0.4398], ["O", 0.0707, 0.8873, 0.3356], ["O", 0.0327, 0.7722, 0.5566], ["Ti", 0.2072, 0.154, 0.0872], ["Ti", 0.249, 0.6935, 0.1788], ["O", 0.8643, 0.4778, 0.2123]]}, "structure_after_r2scan": {"lattice_angstrom": [[12.037, -0.112, -0.071], [-0.112, 12.324, -0.334], [-0.071, -0.334, 12.21]], "sites_fractional": [["P", 0.3105, 0.0545, 0.8736], ["O", 0.6417, 0.3905, 0.7068], ["O", 0.4522, 0.2892, 0.6843], ["P", 0.253, 0.4144, 0.5311], ["O", 0.5163, 0.0113, 0.1286], ["O", 0.3482, 0.1369, 0.1223], ["O", 0.4773, 0.7326, 0.8372], ["O", 0.4929, 0.5372, 0.7902], ["O", 0.2677, 0.7531, 0.8812], ["O", 0.5238, 0.6064, 0.9825], ["O", 0.6827, 0.8249, 0.7047], ["O", 0.3236, 0.9382, 0.1431], ["O", 0.3188, 0.7718, 0.6626], ["O", 0.3869, 0.8902, 0.4778], ["O", 0.2778, 0.9519, 0.806], ["P", 0.961, 0.8305, 0.3138], ["O", 0.2142, 0.2705, 0.7168], ["O", 0.9483, 0.3807, 0.3777], ["P", 0.9679, 0.3045, 0.6757], ["Ti", 0.8831, 0.1904, 0.0648], ["O", 0.3022, 0.8043, 0.3043], ["P", 0.9239, 0.7061, 0.4986], ["P", 0.4099, 0.8056, 0.3757], ["O", 0.5397, 0.7922, 0.0751], ["O", 0.5057, 0.9248, 0.7615], ["O", 0.8813, 0.9172, 0.2631], ["O", 0.5832, 0.3556, 0.9212], ["O", 0.6428, 0.867, 0.9036], ["Ti", 0.6133, 0.9185, 0.0448], ["Ti", 0.1977, 0.4144, 0.789], ["O", 0.4002, 0.6861, 0.4294], ["O", 0.8882, 0.2778, 0.2019], ["O", 0.9385, 0.4226, 0.0314], ["P", 0.8688, 0.9356, 0.1368], ["P", 0.8553, 0.5055, 0.0836], ["O", 0.1355, 0.3815, 0.9202], ["Ti", 0.029, 0.7159, 0.0833], ["O", 0.2562, 0.0071, 0.3796], ["O", 0.0711, 0.7182, 0.9349], ["O", 0.0921, 0.229, 0.3695], ["Ti", 0.3695, 0.824, 0.7862], ["P", 0.5012, 0.6732, 0.0965], ["O", 0.3704, 0.6786, 0.0983], ["O", 0.7843, 0.3835, 0.8533], ["P", 0.7001, 0.3135, 0.9176], ["P", 0.3955, 0.0251, 0.0965], ["Ti", 0.0841, 0.3622, 0.05], ["O", 0.8296, 0.7089, 0.5774], ["O", 0.2145, 0.0984, 0.9437], ["P", 0.2882, 0.9748, 0.4945], ["O", 0.7547, 0.2771, 0.0213], ["O", 0.6648, 0.6492, 0.8377], ["Ti", 0.195, 0.9365, 0.2462], ["Ti", 0.3291, 0.2091, 0.6582], ["P", 0.2923, 0.612, 0.4206], ["O", 0.7465, 0.9048, 0.1133], ["Ti", 0.1679, 0.7718, 0.6035], ["O", 0.1163, 0.7333, 0.7395], ["O", 0.7394, 0.4944, 0.0487], ["O", 0.9712, 0.7331, 0.2365], ["O", 0.2055, 0.6605, 0.4959], ["O", 0.8434, 0.1033, 0.9242], ["O", 0.8822, 0.0591, 0.1318], ["O", 0.0591, 0.404, 0.2092], ["O", 0.1343, 0.6107, 0.1107], ["O", 0.5501, 0.6218, 0.1888], ["O", 0.9086, 0.6182, 0.0688], ["O", 0.3985, 0.011, 0.9638], ["O", 0.2468, 0.4713, 0.6421], ["O", 0.969, 0.2027, 0.7305], ["O", 0.5171, 0.8258, 0.3281], ["Ti", 0.7171, 0.6655, 0.6799], ["O", 0.6487, 0.0617, 0.98], ["O", 0.9539, 0.6063, 0.4371], ["O", 0.3648, 0.1364, 0.8044], ["O", 0.2544, 0.5954, 0.3025], ["O", 0.948, 0.8682, 0.0706], ["O", 0.1407, 0.0513, 0.1832], ["O", 0.04, 0.4009, 0.7151], ["O", 0.3291, 0.0709, 0.5667], ["O", 0.6863, 0.2025, 0.841], ["O", 0.6112, 0.6208, 0.6088], ["O", 0.1954, 0.9121, 0.5498], ["O", 0.8027, 0.5327, 0.7172], ["O", 0.3444, 0.398, 0.8429], ["O", 0.3236, 0.4961, 0.458], ["O", 0.1562, 0.8069, 0.1525], ["P", 0.6265, 0.8999, 0.784], ["P", 0.7608, 0.4192, 0.7273], ["O", 0.8401, 0.3423, 0.6595], ["O", 0.3022, 0.3041, 0.5217], ["O", 0.9908, 0.2828, 0.5444], ["O", 0.0276, 0.2129, 0.0385], ["P", 0.1599, 0.6903, 0.8485], ["O", 0.1794, 0.5695, 0.834], ["P", 0.5438, 0.6323, 0.859], ["P", 0.7232, 0.0914, 0.887], ["Ti", 0.484, 0.3873, 0.7974], ["P", 0.9428, 0.3847, 0.2485], ["O", 0.7009, 0.0125, 0.7842], ["O", 0.1328, 0.4135, 0.4734], ["O", 0.8932, 0.8039, 0.4155], ["O", 0.2091, 0.2958, 0.1084], ["P", 0.0464, 0.3168, 0.4379], ["O", 0.0704, 0.8905, 0.3382], ["O", 0.0257, 0.7669, 0.556], ["Ti", 0.1921, 0.1558, 0.0889], ["Ti", 0.2451, 0.6875, 0.18], ["O", 0.8676, 0.4809, 0.2169]]}, "notes_on_the_results": {"known_limit": "Against 12 measured cases on GaN and SiC, ten of this method's conduction edges were within about 0.8 eV, as often high as low. MgO's was about 3 eV too low, and that of an oxide of Al and Ti 1.5 eV too high. So a change in the barrier for electrons between insulators was no better than predicting none. "}, "run_times": ["r²SCAN and HSE06 on the channel's crystal in our DFT code (8 atoms): 8 s on 16 vCPUs (Intel Xeon).", "melt, quench and vibrations of the glass with PET-MAD, 6 runs (109 atoms): 1,399 to 1,584 s each on 4 vCPUs (AMD EPYC, Intel Xeon).", "r²SCAN relaxation of the glass in our DFT code, 6 runs (109 atoms): 301 to 1,093 s each on 16 vCPUs (AMD EPYC, Intel Xeon).", "levels of the glass in our DFT code, once with HSE06 and twice with dielectric-dependent PBE0, 6 runs (109 atoms): 375 to 1,435 s each on 16 vCPUs (AMD EPYC, Intel Xeon).", "melt and quench of the insulator on the channel with PET-MAD, 10 runs (279 atoms): 791 to 1,833 s each on 16 vCPUs (AMD EPYC, Intel Xeon).", "r²SCAN relaxation of the stack in our DFT code, 10 runs (375 atoms): 263 to 806 s each on 16 vCPUs (AMD EPYC, Intel Xeon)."]}